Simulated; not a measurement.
{"formula": "Fe5Co3", "space_group": "R-3m", "property": "plasma frequency and Fermi velocity", "method": {"name": "r²SCAN", "program": "The DFT code and BoltzTraP2 26.3.1", "known_error": "In our tests on 28 metals, its plasma frequencies missed the measured ones by 13% in the median and were mostly too high, most of all in the magnets Fe and FeSn, at 1.7 and 2.6 times the measured."}, "notes": ["BoltzTraP2 interpolated the bands from 4336 irreducible k-points. The sums over the Fermi surface are at 300 K, without spin–orbit coupling. The plasma frequency is Drude's, unscreened. All electrons are taken to have one mean free path λ, which isn't calculated. Correlations that make electrons heavier are left out.", "These are the figures of the magnetic order that is given, and can change much with that order.", "The remaining notes are on the crystal's structure and ground state.", "r²SCAN puts the magnetic metals Cr, Fe and Co too low in energy beside many of their compounds, so one that has been made can seem unstable, most of all where that element is among its competing phases.", "r²SCAN can give a metal moments that are too large, or that the real one lacks, and can choose the wrong order."], "structure": {"cell": {"a": 4.008, "c": 19.665}, "sites": [["Fe", "3a", 0, 0, 0], ["Fe", "6c", 0, 0, 0.1252], ["Fe", "6c", 0, 0, 0.3753], ["Co", "3b", 0, 0, 0.5], ["Co", "6c", 0, 0, 0.2495]], "relaxed_in": "r²SCAN", "starting_structure": "a calculated one from the Alexandria database"}, "values": {"plasma_frequency_eV": 6.09, "rms_fermi_velocity_1e5_m_per_s": 8.43, "resistivity_times_mean_free_path_1e-16_ohm_m2": 12.7, "lowest_plasma_frequency_eV": 6.01, "highest_plasma_frequency_eV": 6.27, "resistivity_times_mean_free_path_along_best_axis_1e-16_ohm_m2": 11.6, "resistivity_times_mean_free_path_along_worst_axis_1e-16_ohm_m2": 13.4, "spin_polarisation_of_current_percent": 87}, "ground_state": {"method": "r²SCAN", "program": "dft", "energy_above_hull_meV_per_atom": 2, "magnetic_order": "ferromagnetic"}, "notes_on_the_results": {"notes": ["The plasma frequency is 6.01 eV in the ab plane and 6.27 along c, with a root mean square of 6.09.", "The resistivity times λ is 13.4 × 10⁻¹⁶ Ω m² in the ab plane and 11.6 along c, with a harmonic mean of 12.7.", "The mean plasma frequency is 5.89 eV for the majority spin and 1.57 eV for the minority spin, which add in squares. In these sums the two spins have 0.13 and 0.10 states per eV and atom, with root-mean-square velocities of 10.7 and 3.33 × 10⁵ m/s. With one relaxation time, the current's spin polarisation is 87%, in favour of the majority spin."]}, "run_times": {"this_property": ["r²SCAN single point with band energies, 22 runs (8 atoms, 864 k-points, spin-polarised): from 12 s (bands at 98 k-points) to 25 s (bands at 320 k-points) on 16 vCPUs, summing to 7.1 min.", "BoltzTraP2, band interpolation and Boltzmann transport, 4 runs (8 atoms, 10 bands): from 20 s (98 irreducible k-points) to 35 s (1,513 irreducible k-points) on 4 vCPUs (AMD EPYC), summing to 1.7 min.", "BoltzTraP2, band interpolation and Boltzmann transport (8 atoms, 9 bands, 4,336 irreducible k-points): 2.4 min on 32 vCPUs (AMD EPYC).", "Together these used 3.3 vCPU-hours."]}}